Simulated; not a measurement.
{"formula": "PBr3", "space_group": "Pnma", "property": "effective masses", "method": {"name": "r²SCAN+rVV10 without spin–orbit coupling or phonons, as the bare bands' conductivity masses, averaged over each edge's carriers at 300 K", "program": "The DFT code and BoltzTraP2 26.3.1", "known_error": "We have no test on crystals of molecules, whose masses depend strongly on the functional, and whose real carriers often hop as small polarons."}, "notes": ["A carrier's mass is the harmonic mean over directions.", "The distance to the next band is the least at one k-point, among the states within 0.1 eV of the edge.", "Spin–orbit coupling splits a degenerate valence top, and can make the holes' density-of-states mass lighter.", "Coordinates of k are in the reciprocal axes of the conventional cell.", "The remaining notes are on the crystal's structure and ground state.", "In a crystal of molecules, the gap in r²SCAN+rVV10 was typically 35 to 45% narrower than by G₀W₀ in our tests."], "structure": {"cell": {"a": 7.855, "b": 9.977, "c": 6.446}, "sites": [["P", "4c", 0.0312, 0.25, 0.0292], ["Br", "4c", 0.0946, 0.25, 0.6894], ["Br", "8d", 0.1891, 0.0788, 0.1461]], "relaxed_in": "r²SCAN+rVV10", "starting_structure": "a calculated one from the Materials Project"}, "values": {"electron_mass_mₑ": 1.6, "electron_masses_by_direction_mₑ": {"along c": 1.1, "along b": 1.3, "along a": 3.4}, "electron_density_of_states_mass_mₑ": 3.7, "effective_density_of_conduction_states_at_300_K_per_cm3": 1.8e+20, "conduction_bottom_at": "Γ", "distance_to_the_next_conduction_band_eV": 0.0, "hole_mass_mₑ": 1.9, "hole_masses_by_direction_mₑ": {"along b": 1.6, "along c": 1.8, "along a": 2.6}, "hole_density_of_states_mass_mₑ": 2.8, "effective_density_of_valence_states_at_300_K_per_cm3": 1.2e+20, "valence_top_at": "zone-boundary point k = (0, 0.5, 0)", "distance_to_the_next_valence_band_eV": 0.0}, "ground_state": {"method": "r²SCAN+rVV10", "program": "dft", "energy_above_hull_meV_per_atom": 0, "magnetic_order": "none"}, "notes_on_the_results": {"notes": ["Two bands meet at the valence top, to within 5 meV."]}, "run_times": {"this_property": ["r²SCAN+rVV10 single point with band energies, 6 runs (16 atoms, 24 k-points): from 7 s (bands at 30 k-points) to 25 s (bands at 320 k-points) on 16 vCPUs (AMD EPYC), summing to 95 s.", "r²SCAN+rVV10 single point with band energies (16 atoms, 24 k-points, bands at 1 k-point): 9 s on 4 vCPUs (AMD EPYC).", "BoltzTraP2, band interpolation and Boltzmann transport (16 atoms, 10 bands, 628 irreducible k-points): 11 s on 4 vCPUs (Intel Xeon).", "Together these used 27 vCPU-minutes."]}}